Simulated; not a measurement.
{"formula": "OsSbTe", "space_group": "P2_1/c", "property": "electronic permittivity and Born charges", "method": {"name": "HSE06 perturbation theory, with the ions held, on the structure from r²SCAN", "program": "dft", "known_error": "In our tests of HSE06 on 19 crystals without moments, the electronic permittivity was typically 2% from the measured one, and at worst 35% too low."}, "notes": ["The indices and the reflectance, at normal incidence, hold well below the gap and above the vibrations, and the polarisability is by Clausius and Mossotti's relation. A single permittivity is a mean over directions, and the single index and the reflectance follow from the mean electronic permittivity. The principal indices are listed lowest first, and the birefringence is their spread.", "Tensors have x along a and y in the plane of a and b, and a Born tensor is that of the atom at its site's listed position, with a row for each direction of the field.", "The structure's stability wasn't tested in HSE06.", "The values leave out spin–orbit coupling."], "caution": "Some of these results are doubtful; see the notes after them.", "structure": {"cell": {"a": 6.663, "b": 6.564, "c": 6.734, "beta": 113.63}, "sites": [["Os", "4e", 0.2238, 0.0009, 0.2051], ["Sb", "4e", 0.3598, 0.1391, 0.6154], ["Te", "4e", 0.1534, 0.6345, 0.318]], "relaxed_in": "r²SCAN", "starting_structure": "a calculated one from the Materials Project"}, "values": {"electronic_permittivity": 15.9, "refractive_index": 3.99, "principal_refractive_indices": [3.88, 4.045, 4.049], "birefringence": 0.169, "reflectance_below_the_gap": 0.359, "electronic_polarisability_Å3_per_formula_unit": 13.4, "electronic_permittivity_tensor": [[16.0, 0, -0.6], [0, 16.4, 0], [-0.6, 0, 15.4]], "born_charges_e": [{"site": "Os", "mean": -6.27, "tensor": [[-6.43, 0.46, -0.12], [0.23, -5.9, -0.25], [0, -0.15, -6.49]]}, {"site": "Sb", "mean": 3.55, "tensor": [[3.61, 0.25, 0.3], [0.42, 3.28, -0.27], [-0.3, -0.09, 3.76]]}, {"site": "Te", "mean": 2.72, "tensor": [[2.81, 0.21, -0.18], [0.26, 2.62, -0.17], [0.3, -0.25, 2.73]]}]}, "ground_state": {"method": "r²SCAN", "program": "dft", "energy_above_hull_meV_per_atom": 0, "magnetic_order": "none"}, "notes_on_the_results": {"notes": ["Where the gap without exact exchange is narrow or closed, as it is here, HSE06's electronic permittivity can be far off.", "The remaining notes are on the crystal's structure and ground state.", "Without spin–orbit coupling, a narrow gap in r²SCAN of a compound of Sb, Te, Hg or Tl can be too wide as well as too narrow."]}, "run_times": {"this_property": ["HSE06 single point (12 atoms, 36 k-points): 23 s on 16 vCPUs (AMD EPYC).", "HSE06 DFPT permittivity and Born charges with their ground state (12 atoms, 36 k-points, further k-points of its own for the field's response): 2.3 min on 32 vCPUs (AMD EPYC).", "Together these used 80 vCPU-minutes."]}}